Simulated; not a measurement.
{"formula": "Sc3ZnO", "space_group": "P6_3/m", "property": "Bader charges", "method": {"name": "r²SCAN, with Bader's analysis of an all-electron density by linearised augmented plane waves (LAPW), on the structure that was relaxed by PAW", "program": "The DFT code, after a first analysis in the DFT code", "known_error": "LAPW is used since a first analysis by PAW showed a very flat density between the atoms. There a small change of the density can create, remove or multiply the electrons outside the atoms, and the DFT code warns that even a small error or strain can change an atom's charge by over 1 e. We give no figure for LAPW's own error, and these values are for one functional, one volume and one k-mesh, and for its default basis. A larger basis can still change or remove a faint maximum."}, "notes": ["A Bader charge is not an oxidation state: in a salt it's usually smaller, and in an alloy it also counts how the atoms share the space.", "Our own script averages the atoms' charges, and gives any maximum of the density on a bond between two like atoms of a non-metal or metalloid to those atoms.", "Electrons between the atoms, as in an electride, count as an atom's unless the density has a maximum there.", "The remaining notes are on the crystal's structure and ground state.", "r²SCAN can give a metal moments that are too large, or that the real one lacks, and can choose the wrong order."], "caution": "The crystal's structure or ground state is in some doubt; see the notes after the results.", "values": {"mean_charges_e": {"Sc": 1.34, "Zn": -2.42, "O": -1.52}, "mean_basin_volumes_Å3": {"Sc": 12.8, "Zn": 33.0, "O": 11.5}, "electrons_outside_the_atoms_per_formula_unit": 0.08}, "structure": {"cell": {"a": 6.107, "c": 5.167}, "sites": [["Sc", "6h", 0.3364, 0.1336, 0.25], ["Zn", "2c", "1/3", "2/3", 0.25], ["O", "2b", 0, 0, 0]], "relaxed_in": "r²SCAN", "starting_structure": "a calculated one from the Alexandria database"}, "ground_state": {"method": "r²SCAN", "program": "dft", "energy_above_hull_meV_per_atom": 62, "magnetic_order": "ferromagnetic", "kind_of_order_is_decided_in_this_method": false}, "notes_on_the_results": {"notes": ["The density has maxima away from the nuclei, whose 0.08 electrons per formula unit belong to no atom.", "Those maxima are faint: on the way to a nearby nucleus the density falls by at most 0.15%. The charges of a formula unit's atoms add up to the electrons outside the atoms, and so depend on them too.", "No other run in this record confirms LAPW's figures.", "The LAPW run was spin-polarised, and its cell of 10 atoms ended with an absolute magnetisation of 2.36 μB, for the first analysis's 2.35. Its warning lost_moment compares with the moments that it began with.", "The remaining notes are on the crystal's structure and ground state.", "The crystal lies 62 meV per atom above another structure of this formula, one from OQMD in space group Pm-3m.", "The magnetic order is undecided, since a rougher run with opposed spins, which are slight within the atomic spheres, ended near or below parallel spins and wasn't followed up."]}, "run_times": {"this_property": ["r²SCAN single point with Bader charges (10 atoms, 640 k-points, spin-polarised): 22 s on 16 vCPUs (AMD EPYC).", "r²SCAN all-electron LAPW single point with Bader charges (10 atoms, 640 k-points, spin-polarised): 6.2 min on 4 vCPUs (Intel Xeon).", "Together these used 31 vCPU-minutes."]}}